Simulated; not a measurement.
{"formula": "NiSbF5", "space_group": "P-1", "property": "lattice thermal conductivity", "of": {"temperature_K": 300}, "method": {"name": "the phonons' Boltzmann equation with three-phonon, four-phonon and isotope scattering but none by spins, and wave-like tunnelling between branches, on forces from r²SCAN+U", "program": "The DFT code, phono3py 4.13 and FourPhonon 1.3, with our own scripts for the force constants", "known_error": "In our tests near 300 K, some in PBEsol, crystals that were too anharmonic for this method or had imaginary modes came out at 0.3 to 4 times the measured value."}, "notes": ["The crystal is taken as perfectly ordered, and any mixing of its elements on one kind of site, as in a solid solution, would usually lower the conductivity, and greatly if their masses differ widely.", "The forces are those of the antiferromagnetic state that was calculated, at 0 K. Heat that the spins carry is left out, and so is their scattering of phonons. That scattering would lower the lattice's part, above all where the spins are disordered. In our test at 300 K, MnF₂, MnO and MnTe, and NiO and Fe₂O₃ with a U, came out at 0.7 to 1.4 times their measured conductivities, but Cr₂O₃ at 3.4 times.", "An element's sites are numbered in the order in which the structure lists them.", "Wavevectors q are in the reciprocal axes of the conventional cell.", "The values leave out spin–orbit coupling.", "The remaining notes are on the crystal's structure and ground state.", "In our tests on five chlorides and bromides, the gap in r²SCAN with a U was up to 1.5 eV too narrow. We have tested no fluoride, whose gap may be several eV too narrow.", "r²SCAN+U can choose the wrong magnetic order, or give one to a crystal that really has none."], "caution": "Some of these results are doubtful; see the notes after them.", "structure": {"cell": {"a": 5.121, "b": 5.781, "c": 7.293, "alpha": 76.47, "beta": 74.85, "gamma": 72.16}, "sites": [["Ni", "1a", 0, 0, 0], ["Ni", "1f", 0.5, 0, 0.5], ["Sb", "2i", 0.1061, 0.5872, 0.7159], ["F", "2i", 0.15, 0.6465, 0.1202], ["F", "2i", 0.1772, 0.165, 0.1373], ["F", "2i", 0.1977, 0.3227, 0.439], ["F", "2i", 0.2995, 0.9373, 0.7698], ["F", "2i", 0.2646, 0.8059, 0.462]], "relaxed_in": "r²SCAN+U (U = 2.4 eV on Ni)", "starting_structure": "a calculated one from the Alexandria database"}, "values": {"conductivity_W_per_m_K": null}, "ground_state": {"method": "r²SCAN+U", "program": "dft", "energy_above_hull_meV_per_atom": 85, "magnetic_order": "antiferromagnetic"}, "notes_on_the_results": {"notes": ["The conductivity isn't settled, since at 300 K the calculated widths of its phonons are on average 9.6% of their frequencies, and we trust this perturbation theory only up to 8%. The fitted force constants give no imaginary phonon.", "The solution itself came to 0.97 W/(m K), as a mean over directions. That and the figures below may be far off, and count as no values. In our tests, crystals that were too anharmonic mostly came out at 0.4 to 0.9 times their measured conductivities, but CuI at 4 times. The force constants were fitted to the forces in 70 randomly displaced supercells, with Born charges found by perturbation theory with PBEsol+U, on the crystal as relaxed in that, with a U of 6.2 eV on Ni.", "By direction, the solution came to 0.84 W/(m K) along a, 1.06 along b and 0.91 along c, and its principal values are 0.70, 0.95 and 1.26. The lowest lies 31° from a.", "The heat capacity is 2.54 MJ/(m³ K). In displacements as large as classical thermal motion's, the cubic forces are 19% of the harmonic ones. The strongest bonds set that figure, which says little of a loosely held atom. Over all the modes, most of which carry little heat, the phonons' widths are on average 9.6% of their frequencies. Four-phonon collisions make 29% of the scattering of those that carry the heat.", "Half of the heat is carried by phonons below 97 cm⁻¹, and nine tenths below 336, in a spectrum that reaches 559. Half is carried by free paths of over 0.85 nm, in modes that hold 7.5% of the heat capacity. Half is carried by phonons that are faster than 1.6 km/s, and half by those that live longer than 0.59 ps. These medians follow whichever modes still carry the heat, so more scattering can raise them.", "By frequency, in steps of 50 cm⁻¹ from zero, the shares of the heat are 30, 20, 12, 6, 8, 10, 4, 3 and 2%, with 4% above 450. By branch, counted from the lowest at each wavevector, the first 6 carry 8, 20, 11, 3, 3 and 3%, and the other 36 together 52%.", "These are the 8 modes with the largest shares of the heat on this mesh of 567 wavevectors, each with its number of equivalent wavevectors, its frequency, speed and lifetime, and their joint share: branch 3 at q = (0, 1/9, 0), ×2, 28 cm⁻¹, 4.1 km/s, 5.3 ps, 2.4%; branch 3 at q = (1/9, 0, 0), ×2, 28 cm⁻¹, 3.7 km/s, 5.4 ps, 2.2%; branch 2 at q = (1/9, −1/9, 0), ×2, 29 cm⁻¹, 2.4 km/s, 9.7 ps, 1.2%; branch 3 at q = (1/9, 1/9, 0), ×2, 36 cm⁻¹, 3.7 km/s, 3.1 ps, 1.2%; branch 1 at q = (1/9, −1/9, 0), ×2, 25 cm⁻¹, 2.2 km/s, 8.0 ps, 0.9%; branch 2 at q = (2/9, 1/9, 1/7), ×2, 33 cm⁻¹, 2.1 km/s, 8.1 ps, 0.7%; branch 2 at q = (1/9, 1/9, 0), ×2, 20 cm⁻¹, 2.3 km/s, 4.5 ps, 0.7%; branch 2 at q = (0, 2/9, 1/7), ×2, 33 cm⁻¹, 2.4 km/s, 5.9 ps, 0.6%. The modes nearest Γ also stand for the longer waves that the mesh misses, so their shares, and those of the lowest frequencies, depend on the mesh. The four-phonon rates are sampled at random, so the lifetime and share of a mode that is scattered mostly that way can be far off.", "It would be 34% higher without four-phonon scattering, the same with one isotope of each element, and 1% lower by relaxation times, which treat every collision as resisting the flow. Tunnelling between modes gives 49% of it, or 0.48 W/(m K), which is left out of the shares of the heat above. Our own correction for the longest sound waves, which phono3py's mesh samples poorly, gives 3% of the conductivity. In grains of 100 nm, whose walls scatter every phonon, it is 0.95 W/(m K), or 98% as much. That includes 0.48 W/(m K) of tunnelling, which was calculated again with the walls' scattering added to the modes' widths. Of the heat in those grains, tunnelling aside, half is carried below 102 cm⁻¹ and nine tenths below 342, and the lowest three branches carry 37%. With tunnelling, the conductivity within such a grain is 0.82 W/(m K) along a, 1.04 along b and 0.90 along c. Tunnelling isn't calculated again for the mean values without four-phonon scattering and with one isotope of each element, but is held at 0.48 W/(m K).", "By the fitted force constants, the lowest optical mode at Γ is 40 cm⁻¹, moving the atoms mostly along b, with 59% of its kinetic energy on Sb and 41% on F (25% on F4); and the lowest mode of the waves that double the cell, at q = (0, 0, 1/2), is 25 cm⁻¹, moving the atoms mostly along b, with 73% of its kinetic energy on Sb and 25% on F (11% on F1). Under 40 cm⁻¹ the fit can be off by tens of cm⁻¹, and can hide a weak instability. A mode can be low because its atoms are heavy, so these shares needn't show which atom is held most loosely.", "At 300 K its phonons are strongly damped. Heat then also shifts their frequencies, which is left out, and can change the value by a third or more.", "A separate calculation of its harmonic spectrum, by frozen waves, found no imaginary mode at its own wavevectors."]}, "run_times": {"this_property": ["Drawing of randomly displaced supercells: 4 s on 4 vCPUs (AMD EPYC).", "r²SCAN+U single point, 74 runs (spin-polarised): from 15 s (84 atoms, 2 k-points) to 2.3 min (140 atoms, 6 k-points) on 16 vCPUs (AMD EPYC), summing to 62 min.", "PBEsol+U single point, 2 runs (28 atoms, spin-polarised): 11 s (36 k-points) and 25 s (120 k-points) on 16 vCPUs (AMD EPYC).", "PBEsol+U relaxation (28 atoms, 36 k-points, spin-polarised, 9 steps): 27 s on 16 vCPUs (AMD EPYC).", "PBEsol+U single point with band energies, 2 runs (28 atoms, 120 k-points, spin-polarised): 31 s (bands at 22 k-points) and 42 s (bands at 116 k-points) on 16 vCPUs (AMD EPYC).", "PBEsol+U DFPT permittivity and Born charges with their ground state (28 atoms, 36 k-points, further k-points of its own for the field's response, spin-polarised): 99 s on 16 vCPUs (AMD EPYC).", "phono3py and FourPhonon, phonon Boltzmann transport with three-phonon scattering and randomly sampled four-phonon processes, after a fit of force constants to given forces (14 atoms, 567 three-phonon q-points): 8.9 min on 16 vCPUs (AMD EPYC).", "Together these used 20 vCPU-hours."]}}